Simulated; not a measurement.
{"material": "amorphous Al₀.₅Hf₀.₅O₁.₅N₀.₁₇ on 4H-SiC", "family": "amorphous insulators on GaN and silicon carbide", "design": {"channel": "4H-SiC", "host": "Al", "guest": "Hf", "share": 0.5, "nitrogen": 0.1}, "what": "one periodic stack of amorphous Al₀.₅Hf₀.₅O₁.₅N₀.₁₇ and 4H-SiC(0001), with two interfaces", "formula": "Al20Hf20C120H24N8O70Si120", "method": "Quenched from the melt with the learned potential PET-MAD, and partly relaxed in r²SCAN with the channel's inner planes held. The barriers use this stack's line-up, HSE06 edges for the channel, and dielectric-dependent PBE0 edges for the vibrating glass. The channel is two mirrored halves, whose backs are capped with hydrogen and face each other across a gap.", "check_against_measurements": {"summary": "Barriers for holes were compared with 18 photoemission values from three groups, mostly of simple oxides on GaN. A change of insulator within one group's values was 0.63 eV off, against 1.03 eV for predicting no change, but among the metal oxides alone it was hardly better than predicting no change. Barriers for electrons failed the same check (1.6 eV off, no better than no change), and oxynitrides, the interface's own dipole and the other properties are unchecked.", "properties": {"barrier for holes": {"bar": "missed, with an error in a change of 0.63 eV, where 0.5 was allowed and predicting no change gives 1.03", "least_change_taken_as_resolved": "0.65 eV"}}, "failed": {"barrier for electrons": "an error in a change of 1.63 eV, against a bar of 0.50 and 1.60 for predicting no change"}}, "known_limit": "Against 12 measured cases on GaN and SiC, ten of this method's conduction edges were within about 0.8 eV, as often high as low. MgO's was about 3 eV too low, and that of an oxide of Al and Ti 1.5 eV too high. So a change in the barrier for electrons between insulators was no better than predicting none.", "caveats": ["By our own rule, a cell is partly crystallised if its cations' strongest Bragg peak is over half a perfect crystal's. Glassy ones have 0.15 to 0.4 of it, and some lie between.", "The hybrid's gaps of these glasses can miss those of real films by about 2 eV either way. Silica's is 9.9 eV against a measured 8.9 (Afanas'ev and Stesmans, 2000), and MgO's barriers on GaN are 2.3 eV for holes and 0.1 for electrons, against a measured 1.2 and 2.8 (Supardan and colleagues, 2019)."], "against_photoemission": "This very pair wasn't compared. In the check's Al₂Hf₂O₇ on 4H-SiC, the insulator's conduction edge over the channel's valence edge is 0.24 eV below one group's measured value, and the barrier for holes is 1.01 eV above one group's measured value. Nitrogen moves the valence edge, and this design may miss by another amount.", "quench_ps": 13.8, "partly_crystallised": false, "strongest_bragg_peak_of_the_cations": 0.303, "barriers_ev": {"electrons": 0.585, "holes": 2.025}, "r2scan_gap_at_one_k_point_ev": 2.418, "largest_force_left_ev_angstrom": 0.045, "structure_from_learned_potential": {"lattice_angstrom": [[9.228, 5.328, 0.0], [-9.228, 5.328, 0.0], [0.0, 0.0, 45.418]], "sites_fractional": [["Si", 0.0004, 0.4998, 0.6022], ["Si", 0.1648, 0.8271, 0.6018], ["Si", 0.0014, 0.9972, 0.604], ["Si", 0.1704, 0.3344, 0.6066], ["Si", 0.3315, 0.6659, 0.6019], ["Si", 0.3316, 0.1654, 0.6032], ["Si", 0.4983, 0.5007, 0.6048], ["Si", 0.6663, 0.8358, 0.6042], ["Si", 0.4951, 0.9975, 0.6025], ["Si", 0.6655, 0.3343, 0.6027], ["Si", 0.8273, 0.6662, 0.6043], ["Si", 0.8293, 0.1654, 0.6038], ["C", 0.1651, 0.6629, 0.5878], ["C", 0.3315, 0.9995, 0.5886], ["C", 0.1643, 0.1664, 0.5906], ["C", 0.3326, 0.4978, 0.5903], ["C", 0.5009, 0.8335, 0.5892], ["C", 0.4986, 0.3344, 0.5902], ["C", 0.6627, 0.6674, 0.5902], ["C", 0.8345, 0.0005, 0.5908], ["C", 0.6645, 0.1667, 0.5895], ["C", 0.8322, 0.5019, 0.5897], ["C", 0.9959, 0.8302, 0.5897], ["C", 0.0005, 0.3303, 0.5909], ["Si", 0.1663, 0.666, 0.5472], ["Si", 0.3332, 0.0002, 0.5476], ["Si", 0.1657, 0.1666, 0.5485], ["Si", 0.3331, 0.499, 0.5484], ["Si", 0.5005, 0.8333, 0.5478], ["Si", 0.4996, 0.3336, 0.5482], ["Si", 0.6655, 0.6668, 0.5483], ["Si", 0.8338, 0.0002, 0.5483], ["Si", 0.6663, 0.1669, 0.5479], ["Si", 0.8333, 0.501, 0.548], ["Si", 0.9988, 0.8326, 0.5481], ["Si", 0.0006, 0.3324, 0.5486], ["C", 0.1667, 0.5, 0.5342], ["C", 0.3333, 0.8333, 0.5342], ["C", 0.1667, 1.0, 0.5342], ["C", 0.3333, 0.3333, 0.5342], ["C", 0.5, 0.6667, 0.5342], ["C", 0.5, 0.1667, 0.5342], ["C", 0.6667, 0.5, 0.5342], ["C", 0.8333, 0.8333, 0.5342], ["C", 0.6667, 1.0, 0.5342], ["C", 0.8333, 0.3333, 0.5342], ["C", 0.0, 0.6667, 0.5342], ["C", 0.0, 0.1667, 0.5342], ["Si", 0.1667, 0.5, 0.4925], ["Si", 0.3333, 0.8333, 0.4925], ["Si", 0.1667, 1.0, 0.4925], ["Si", 0.3333, 0.3333, 0.4925], ["Si", 0.5, 0.6667, 0.4925], ["Si", 0.5, 0.1667, 0.4925], ["Si", 0.6667, 0.5, 0.4925], ["Si", 0.8333, 0.8333, 0.4925], ["Si", 0.6667, 1.0, 0.4925], ["Si", 0.8333, 0.3333, 0.4925], ["Si", 0.0, 0.6667, 0.4925], ["Si", 0.0, 0.1667, 0.4925], ["C", 0.1667, 0.6667, 0.4786], ["C", 0.3333, 0.0, 0.4786], ["C", 0.1667, 0.1667, 0.4786], ["C", 0.3333, 0.5, 0.4786], ["C", 0.5, 0.8333, 0.4786], ["C", 0.5, 0.3333, 0.4786], ["C", 0.6667, 0.6667, 0.4786], ["C", 0.8333, 0.0, 0.4786], ["C", 0.6667, 0.1667, 0.4786], ["C", 0.8333, 0.5, 0.4786], ["C", 0.0, 0.8333, 0.4786], ["C", 0.0, 0.3333, 0.4786], ["Si", 0.1667, 0.6667, 0.4371], ["Si", 0.3333, 0.0, 0.4371], ["Si", 0.1667, 0.1667, 0.4371], ["Si", 0.3333, 0.5, 0.4371], ["Si", 0.5, 0.8333, 0.4371], ["Si", 0.5, 0.3333, 0.4371], ["Si", 0.6667, 0.6667, 0.4371], ["Si", 0.8333, 0.0, 0.4371], ["Si", 0.6667, 0.1667, 0.4371], ["Si", 0.8333, 0.5, 0.4371], ["Si", 0.0, 0.8333, 0.4371], ["Si", 0.0, 0.3333, 0.4371], ["C", 1.0, 0.5, 0.4233], ["C", 0.1667, 0.8333, 0.4233], ["C", 0.0, 0.0, 0.4233], ["C", 0.1667, 0.3333, 0.4233], ["C", 0.3333, 0.6667, 0.4233], ["C", 0.3333, 0.1667, 0.4233], ["C", 0.5, 0.5, 0.4233], ["C", 0.6667, 0.8333, 0.4233], ["C", 0.5, 1.0, 0.4233], ["C", 0.6667, 0.3333, 0.4233], ["C", 0.8333, 0.6667, 0.4233], ["C", 0.8333, 0.1667, 0.4233], ["Si", 1.0, 0.5, 0.3816], ["Si", 0.1667, 0.8333, 0.3816], ["Si", 0.0, 0.0, 0.3816], ["Si", 0.1667, 0.3333, 0.3816], ["Si", 0.3333, 0.6667, 0.3816], ["Si", 0.3333, 0.1667, 0.3816], ["Si", 0.5, 0.5, 0.3816], ["Si", 0.6667, 0.8333, 0.3816], ["Si", 0.5, 1.0, 0.3816], ["Si", 0.6667, 0.3333, 0.3816], ["Si", 0.8333, 0.6667, 0.3816], ["Si", 0.8333, 0.1667, 0.3816], ["C", 0.1667, 0.6667, 0.3677], ["C", 0.3333, 0.0, 0.3677], ["C", 0.1667, 0.1667, 0.3677], ["C", 0.3333, 0.5, 0.3677], ["C", 0.5, 0.8333, 0.3677], ["C", 0.5, 0.3333, 0.3677], ["C", 0.6667, 0.6667, 0.3677], ["C", 0.8333, 0.0, 0.3677], ["C", 0.6667, 0.1667, 0.3677], ["C", 0.8333, 0.5, 0.3677], ["C", 0.0, 0.8333, 0.3677], ["C", 0.0, 0.3333, 0.3677], ["H", 0.1667, 0.6667, 0.3442], ["H", 0.3333, 0.0, 0.3442], ["H", 0.1667, 0.1667, 0.3442], ["H", 0.3333, 0.5, 0.3442], ["H", 0.5, 0.8333, 0.3442], ["H", 0.5, 0.3333, 0.3442], ["H", 0.6667, 0.6667, 0.3442], ["H", 0.8333, 0.0, 0.3442], ["H", 0.6667, 0.1667, 0.3442], ["H", 0.8333, 0.5, 0.3442], ["H", 0.0, 0.8333, 0.3442], ["H", 0.0, 0.3333, 0.3442], ["Si", 0.9966, 0.5029, 0.9981], ["Si", 0.1701, 0.8408, 0.9994], ["Si", 0.0074, 0.0112, 0.0007], ["Si", 0.1697, 0.3409, 0.9966], ["Si", 0.3386, 0.675, 0.0001], ["Si", 0.3373, 0.1754, 0.9997], ["Si", 0.5015, 0.5051, 0.9996], ["Si", 0.6674, 0.8406, 0.9985], ["Si", 0.5012, 0.0086, 0.0017], ["Si", 0.6671, 0.3447, 0.002], ["Si", 0.8374, 0.6779, 0.9987], ["Si", 0.8332, 0.172, 0.9995], ["C", 0.1675, 0.6707, 0.0118], ["C", 0.3332, 0.007, 0.014], ["C", 0.1715, 0.1768, 0.0136], ["C", 0.3351, 0.5065, 0.013], ["C", 0.5021, 0.8399, 0.0146], ["C", 0.5001, 0.34, 0.0146], ["C", 0.6683, 0.6728, 0.0124], ["C", 0.8355, 0.0055, 0.0127], ["C", 0.6691, 0.176, 0.0143], ["C", 0.836, 0.51, 0.0137], ["C", 0.0035, 0.8409, 0.0138], ["C", 0.002, 0.3386, 0.0124], ["Si", 0.1666, 0.667, 0.0547], ["Si", 0.3327, 0.0011, 0.0555], ["Si", 0.1676, 0.1688, 0.0551], ["Si", 0.3333, 0.5007, 0.0549], ["Si", 0.5003, 0.8339, 0.0556], ["Si", 0.4996, 0.3343, 0.0558], ["Si", 0.6669, 0.6678, 0.0548], ["Si", 0.8336, 0.0008, 0.0549], ["Si", 0.6675, 0.1684, 0.0556], ["Si", 0.8342, 0.5021, 0.0553], ["Si", 0.0006, 0.8344, 0.0553], ["Si", 0.0007, 0.3343, 0.0545], ["C", 0.1667, 0.5, 0.0692], ["C", 0.3333, 0.8333, 0.0692], ["C", 0.1667, 1.0, 0.0692], ["C", 0.3333, 0.3333, 0.0692], ["C", 0.5, 0.6667, 0.0692], ["C", 0.5, 0.1667, 0.0692], ["C", 0.6667, 0.5, 0.0692], ["C", 0.8333, 0.8333, 0.0692], ["C", 0.6667, 1.0, 0.0692], ["C", 0.8333, 0.3333, 0.0692], ["C", 0.0, 0.6667, 0.0692], ["C", 0.0, 0.1667, 0.0692], ["Si", 0.1667, 0.5, 0.1109], ["Si", 0.3333, 0.8333, 0.1109], ["Si", 0.1667, 1.0, 0.1109], ["Si", 0.3333, 0.3333, 0.1109], ["Si", 0.5, 0.6667, 0.1109], ["Si", 0.5, 0.1667, 0.1109], ["Si", 0.6667, 0.5, 0.1109], ["Si", 0.8333, 0.8333, 0.1109], ["Si", 0.6667, 1.0, 0.1109], ["Si", 0.8333, 0.3333, 0.1109], ["Si", 0.0, 0.6667, 0.1109], ["Si", 0.0, 0.1667, 0.1109], ["C", 0.1667, 0.6667, 0.1248], ["C", 0.3333, 0.0, 0.1248], ["C", 0.1667, 0.1667, 0.1248], ["C", 0.3333, 0.5, 0.1248], ["C", 0.5, 0.8333, 0.1248], ["C", 0.5, 0.3333, 0.1248], ["C", 0.6667, 0.6667, 0.1248], ["C", 0.8333, 0.0, 0.1248], ["C", 0.6667, 0.1667, 0.1248], ["C", 0.8333, 0.5, 0.1248], ["C", 0.0, 0.8333, 0.1248], ["C", 0.0, 0.3333, 0.1248], ["Si", 0.1667, 0.6667, 0.1663], ["Si", 0.3333, 0.0, 0.1663], ["Si", 0.1667, 0.1667, 0.1663], ["Si", 0.3333, 0.5, 0.1663], ["Si", 0.5, 0.8333, 0.1663], ["Si", 0.5, 0.3333, 0.1663], ["Si", 0.6667, 0.6667, 0.1663], ["Si", 0.8333, 0.0, 0.1663], ["Si", 0.6667, 0.1667, 0.1663], ["Si", 0.8333, 0.5, 0.1663], ["Si", 0.0, 0.8333, 0.1663], ["Si", 0.0, 0.3333, 0.1663], ["C", 1.0, 0.5, 0.1801], ["C", 0.1667, 0.8333, 0.1801], ["C", 0.0, 0.0, 0.1801], ["C", 0.1667, 0.3333, 0.1801], ["C", 0.3333, 0.6667, 0.1801], ["C", 0.3333, 0.1667, 0.1801], ["C", 0.5, 0.5, 0.1801], ["C", 0.6667, 0.8333, 0.1801], ["C", 0.5, 1.0, 0.1801], ["C", 0.6667, 0.3333, 0.1801], ["C", 0.8333, 0.6667, 0.1801], ["C", 0.8333, 0.1667, 0.1801], ["Si", 1.0, 0.5, 0.2218], ["Si", 0.1667, 0.8333, 0.2218], ["Si", 0.0, 0.0, 0.2218], ["Si", 0.1667, 0.3333, 0.2218], ["Si", 0.3333, 0.6667, 0.2218], ["Si", 0.3333, 0.1667, 0.2218], ["Si", 0.5, 0.5, 0.2218], ["Si", 0.6667, 0.8333, 0.2218], ["Si", 0.5, 1.0, 0.2218], ["Si", 0.6667, 0.3333, 0.2218], ["Si", 0.8333, 0.6667, 0.2218], ["Si", 0.8333, 0.1667, 0.2218], ["C", 0.1667, 0.6667, 0.2356], ["C", 0.3333, 0.0, 0.2356], ["C", 0.1667, 0.1667, 0.2356], ["C", 0.3333, 0.5, 0.2356], ["C", 0.5, 0.8333, 0.2356], ["C", 0.5, 0.3333, 0.2356], ["C", 0.6667, 0.6667, 0.2356], ["C", 0.8333, 0.0, 0.2356], ["C", 0.6667, 0.1667, 0.2356], ["C", 0.8333, 0.5, 0.2356], ["C", 0.0, 0.8333, 0.2356], ["C", 0.0, 0.3333, 0.2356], ["H", 0.1667, 0.6667, 0.2592], ["H", 0.3333, 0.0, 0.2592], ["H", 0.1667, 0.1667, 0.2592], ["H", 0.3333, 0.5, 0.2592], ["H", 0.5, 0.8333, 0.2592], ["H", 0.5, 0.3333, 0.2592], ["H", 0.6667, 0.6667, 0.2592], ["H", 0.8333, 0.0, 0.2592], ["H", 0.6667, 0.1667, 0.2592], ["H", 0.8333, 0.5, 0.2592], ["H", 0.0, 0.8333, 0.2592], ["H", 0.0, 0.3333, 0.2592], ["N", 0.1714, 0.8261, 0.6383], ["Hf", 0.1408, 0.5171, 0.7227], ["O", 0.3602, 0.3133, 0.9157], ["O", 0.4018, 0.5913, 0.9082], ["O", 0.0658, 0.0636, 0.8505], ["O", 0.63, 0.5145, 0.9126], ["O", 0.3495, 0.1928, 0.9631], ["O", 0.6748, 0.3502, 0.6392], ["O", 0.5036, 0.3705, 0.6888], ["O", 0.5976, 0.2503, 0.9172], ["O", 0.6714, 0.1569, 0.6873], ["O", 0.3173, 0.0443, 0.8776], ["O", 0.8641, 0.4222, 0.7954], ["Al", 0.5106, 0.8679, 0.9486], ["O", 0.884, 0.5335, 0.8579], ["Hf", 0.1528, 0.2459, 0.7575], ["O", 0.9588, 0.5436, 0.736], ["O", 0.6515, 0.4166, 0.7467], ["Al", 0.0252, 0.9345, 0.8199], ["O", 0.1875, 0.5644, 0.81], ["O", 0.8925, 0.3343, 0.9019], ["Hf", 0.8069, 0.321, 0.9404], ["O", 0.6676, 0.7605, 0.8725], ["O", 0.3162, 0.1568, 0.6388], ["Hf", 0.5707, 0.2512, 0.7159], ["Hf", 0.7423, 0.9332, 0.7801], ["Al", 0.8173, 0.4194, 0.7573], ["O", 0.5435, 0.2258, 0.808], ["O", 0.8801, 0.7679, 0.6918], ["O", 0.4967, 0.0031, 0.9665], ["O", 0.6469, 0.9423, 0.7406], ["Al", 0.8689, 0.357, 0.8661], ["Al", 0.5822, 0.0758, 0.8209], ["O", 0.2178, 0.3593, 0.7179], ["Al", 0.6556, 0.4834, 0.6613], ["O", 0.145, 0.0898, 0.7284], ["O", 0.1125, 0.6466, 0.6909], ["Hf", 0.8081, 0.1297, 0.7192], ["O", 0.8296, 0.8553, 0.8162], ["Al", 0.1897, 0.9892, 0.6534], ["N", 0.5034, 0.9172, 0.9108], ["Hf", 0.6953, 0.4165, 0.8242], ["O", 0.1144, 0.0524, 0.9145], ["Al", 0.1297, 0.9857, 0.8798], ["O", 0.2342, 0.3683, 0.8604], ["O", 0.495, 0.9852, 0.6383], ["Hf", 0.7647, 0.6407, 0.8842], ["Al", 0.1997, 0.1933, 0.9419], ["O", 0.0687, 0.3902, 0.7602], ["Hf", 0.4873, 0.7476, 0.724], ["O", 0.7313, 0.0853, 0.8035], ["Hf", 0.4294, 0.4521, 0.8827], ["O", 0.3621, 0.6817, 0.9626], ["O", 0.6523, 0.8462, 0.9629], ["Hf", 0.2942, 0.782, 0.6671], ["O", 0.0701, 0.8246, 0.7289], ["O", 0.6879, 0.2442, 0.8526], ["N", 0.5438, 0.7596, 0.7932], ["O", 0.7947, 0.4856, 0.6866], ["Al", 0.5208, 0.3499, 0.9398], ["O", 0.9668, 0.4867, 0.9624], ["O", 0.3689, 0.3202, 0.7704], ["O", 0.007, 0.9767, 0.6419], ["Hf", 0.9362, 0.9138, 0.7265], ["Al", 0.0255, 0.3948, 0.7988], ["O", 0.8309, 0.9795, 0.6917], ["Al", 0.6365, 0.9987, 0.6612], ["O", 0.9937, 0.4861, 0.6378], ["O", 0.1516, 0.038, 0.7911], ["O", 0.8037, 0.1586, 0.6404], ["O", 0.5233, 0.9551, 0.8524], ["Al", 0.2183, 0.5279, 0.8474], ["O", 0.4179, 0.6164, 0.8464], ["O", 0.0827, 0.8288, 0.8379], ["Hf", 0.3501, 0.7471, 0.7892], ["O", 0.5055, 0.4983, 0.642], ["Al", 0.0641, 0.7033, 0.8648], ["O", 0.2081, 0.6632, 0.8682], ["O", 0.2722, 0.9738, 0.6855], ["O", 0.1674, 0.8437, 0.963], ["O", 0.4072, 0.9567, 0.7983], ["Hf", 0.6218, 0.6809, 0.8254], ["Al", 0.8365, 0.851, 0.6621], ["Hf", 0.4795, 0.7819, 0.879], ["O", 0.6886, 0.8614, 0.6415], ["O", 0.9272, 0.0955, 0.7502], ["Al", 0.9606, 0.6576, 0.706], ["O", 0.1954, 0.3448, 0.6431], ["Al", 0.2335, 0.9869, 0.7218], ["O", 0.0848, 0.257, 0.8026], ["Hf", 0.0202, 0.8537, 0.9398], ["O", 0.0346, 0.0258, 0.9645], ["O", 0.5287, 0.5944, 0.7349], ["Hf", 0.3323, 0.4167, 0.6778], ["Hf", 0.8537, 0.3515, 0.6659], ["O", 0.7382, 0.2464, 0.741], ["O", 0.9612, 0.3238, 0.6988], ["N", 0.1886, 0.348, 0.9587], ["Hf", 0.363, 0.1176, 0.7821], ["O", 0.4924, 0.4933, 0.9628], ["N", 0.3048, 0.6988, 0.7466], ["Hf", 0.5096, 0.0859, 0.8886], ["O", 0.796, 0.6656, 0.6408], ["O", 0.5046, 0.8684, 0.6866], ["Al", 0.5428, 0.4849, 0.7613], ["O", 0.8202, 0.1749, 0.9634], ["O", 0.6382, 0.5377, 0.7963], ["Al", 0.3484, 0.5181, 0.946], ["O", 0.8527, 0.7037, 0.9626], ["N", 0.9951, 0.7822, 0.8942], ["O", 0.0047, 0.3556, 0.8431], ["N", 0.6074, 0.4997, 0.8531], ["O", 0.3292, 0.6691, 0.6371], ["N", 0.4072, 0.0985, 0.7398], ["Al", 0.0868, 0.2328, 0.8408], ["O", 0.6607, 0.36, 0.9657], ["O", 0.8141, 0.8112, 0.7583], ["O", 0.3309, 0.5947, 0.6916]]}, "structure_after_r2scan": {"lattice_angstrom": [[9.228, 5.328, 0.0], [-9.228, 5.328, 0.0], [0.0, 0.0, 45.418]], "sites_fractional": [["Si", 0.9998, 0.4964, 0.6025], ["Si", 0.1646, 0.8241, 0.6022], ["Si", 0.001, 0.9939, 0.6042], ["Si", 0.1696, 0.3314, 0.6063], ["Si", 0.3313, 0.6631, 0.602], ["Si", 0.331, 0.1626, 0.6036], ["Si", 0.4984, 0.4975, 0.6049], ["Si", 0.6662, 0.8323, 0.604], ["Si", 0.4951, 0.9944, 0.6027], ["Si", 0.6655, 0.3306, 0.6028], ["Si", 0.8271, 0.6623, 0.6042], ["Si", 0.8291, 0.1618, 0.6036], ["C", 0.1647, 0.6601, 0.588], ["C", 0.3315, 0.9973, 0.5889], ["C", 0.1641, 0.1636, 0.5907], ["C", 0.3329, 0.4957, 0.5904], ["C", 0.5006, 0.8307, 0.5893], ["C", 0.4984, 0.3313, 0.5905], ["C", 0.6628, 0.6645, 0.5903], ["C", 0.8346, 0.9975, 0.5907], ["C", 0.6642, 0.1635, 0.5896], ["C", 0.832, 0.4987, 0.5898], ["C", 0.9959, 0.8274, 0.5898], ["C", 0.9999, 0.3275, 0.5909], ["Si", 0.1661, 0.6655, 0.5474], ["Si", 0.3333, 0.9998, 0.5478], ["Si", 0.1656, 0.1661, 0.5485], ["Si", 0.3332, 0.4987, 0.5484], ["Si", 0.5004, 0.8328, 0.5479], ["Si", 0.4994, 0.3329, 0.5483], ["Si", 0.6654, 0.6663, 0.5483], ["Si", 0.8341, 0.9998, 0.5483], ["Si", 0.666, 0.1663, 0.548], ["Si", 0.8333, 0.5005, 0.5481], ["Si", 0.9988, 0.832, 0.5481], ["Si", 0.0005, 0.3319, 0.5486], ["C", 0.1667, 0.5, 0.5342], ["C", 0.3333, 0.8333, 0.5342], ["C", 0.1667, 1.0, 0.5342], ["C", 0.3333, 0.3333, 0.5342], ["C", 0.5, 0.6667, 0.5342], ["C", 0.5, 0.1667, 0.5342], ["C", 0.6667, 0.5, 0.5342], ["C", 0.8333, 0.8333, 0.5342], ["C", 0.6667, 1.0, 0.5342], ["C", 0.8333, 0.3333, 0.5342], ["C", 0.0, 0.6667, 0.5342], ["C", 0.0, 0.1667, 0.5342], ["Si", 0.1667, 0.5, 0.4925], ["Si", 0.3333, 0.8333, 0.4925], ["Si", 0.1667, 1.0, 0.4925], ["Si", 0.3333, 0.3333, 0.4925], ["Si", 0.5, 0.6667, 0.4925], ["Si", 0.5, 0.1667, 0.4925], ["Si", 0.6667, 0.5, 0.4925], ["Si", 0.8333, 0.8333, 0.4925], ["Si", 0.6667, 1.0, 0.4925], ["Si", 0.8333, 0.3333, 0.4925], ["Si", 0.0, 0.6667, 0.4925], ["Si", 0.0, 0.1667, 0.4925], ["C", 0.1667, 0.6667, 0.4786], ["C", 0.3333, 0.0, 0.4786], ["C", 0.1667, 0.1667, 0.4786], ["C", 0.3333, 0.5, 0.4786], ["C", 0.5, 0.8333, 0.4786], ["C", 0.5, 0.3333, 0.4786], ["C", 0.6667, 0.6667, 0.4786], ["C", 0.8333, 0.0, 0.4786], ["C", 0.6667, 0.1667, 0.4786], ["C", 0.8333, 0.5, 0.4786], ["C", 0.0, 0.8333, 0.4786], ["C", 0.0, 0.3333, 0.4786], ["Si", 0.1667, 0.6667, 0.4371], ["Si", 0.3333, 0.0, 0.4371], ["Si", 0.1667, 0.1667, 0.4371], ["Si", 0.3333, 0.5, 0.4371], ["Si", 0.5, 0.8333, 0.4371], ["Si", 0.5, 0.3333, 0.4371], ["Si", 0.6667, 0.6667, 0.4371], ["Si", 0.8333, 0.0, 0.4371], ["Si", 0.6667, 0.1667, 0.4371], ["Si", 0.8333, 0.5, 0.4371], ["Si", 0.0, 0.8333, 0.4371], ["Si", 0.0, 0.3333, 0.4371], ["C", 1.0, 0.5, 0.4233], ["C", 0.1667, 0.8333, 0.4233], ["C", 0.0, 0.0, 0.4233], ["C", 0.1667, 0.3333, 0.4233], ["C", 0.3333, 0.6667, 0.4233], ["C", 0.3333, 0.1667, 0.4233], ["C", 0.5, 0.5, 0.4233], ["C", 0.6667, 0.8333, 0.4233], ["C", 0.5, 1.0, 0.4233], ["C", 0.6667, 0.3333, 0.4233], ["C", 0.8333, 0.6667, 0.4233], ["C", 0.8333, 0.1667, 0.4233], ["Si", 1.0, 0.5, 0.3816], ["Si", 0.1667, 0.8333, 0.3816], ["Si", 0.0, 0.0, 0.3816], ["Si", 0.1667, 0.3333, 0.3816], ["Si", 0.3333, 0.6667, 0.3816], ["Si", 0.3333, 0.1667, 0.3816], ["Si", 0.5, 0.5, 0.3816], ["Si", 0.6667, 0.8333, 0.3816], ["Si", 0.5, 1.0, 0.3816], ["Si", 0.6667, 0.3333, 0.3816], ["Si", 0.8333, 0.6667, 0.3816], ["Si", 0.8333, 0.1667, 0.3816], ["C", 0.1667, 0.6667, 0.3677], ["C", 0.3333, 0.0, 0.3677], ["C", 0.1667, 0.1667, 0.3677], ["C", 0.3333, 0.5, 0.3677], ["C", 0.5, 0.8333, 0.3677], ["C", 0.5, 0.3333, 0.3677], ["C", 0.6667, 0.6667, 0.3677], ["C", 0.8333, 0.0, 0.3677], ["C", 0.6667, 0.1667, 0.3677], ["C", 0.8333, 0.5, 0.3677], ["C", 0.0, 0.8333, 0.3677], ["C", 0.0, 0.3333, 0.3677], ["H", 0.1667, 0.6667, 0.3442], ["H", 0.3333, 0.0, 0.3442], ["H", 0.1667, 0.1667, 0.3442], ["H", 0.3333, 0.5, 0.3442], ["H", 0.5, 0.8333, 0.3442], ["H", 0.5, 0.3333, 0.3442], ["H", 0.6667, 0.6667, 0.3442], ["H", 0.8333, 0.0, 0.3442], ["H", 0.6667, 0.1667, 0.3442], ["H", 0.8333, 0.5, 0.3442], ["H", 0.0, 0.8333, 0.3442], ["H", 0.0, 0.3333, 0.3442], ["Si", 0.9951, 0.4982, 0.9984], ["Si", 0.1695, 0.8365, 0.9997], ["Si", 0.0064, 0.0063, 0.0009], ["Si", 0.1685, 0.3361, 0.9969], ["Si", 0.3375, 0.6705, 0.0002], ["Si", 0.3367, 0.1708, 0.0001], ["Si", 0.5012, 0.5012, 0.9998], ["Si", 0.6665, 0.8366, 0.9987], ["Si", 0.5001, 0.0037, 0.0015], ["Si", 0.6662, 0.3398, 0.002], ["Si", 0.8364, 0.6738, 0.999], ["Si", 0.8323, 0.1678, 0.9999], ["C", 0.1666, 0.6665, 0.0118], ["C", 0.3331, 0.003, 0.014], ["C", 0.1706, 0.1725, 0.0137], ["C", 0.3345, 0.5026, 0.013], ["C", 0.5011, 0.8361, 0.0146], ["C", 0.4998, 0.3364, 0.0147], ["C", 0.6676, 0.6694, 0.0125], ["C", 0.8351, 0.0017, 0.0128], ["C", 0.6678, 0.1716, 0.0143], ["C", 0.8348, 0.506, 0.0137], ["C", 0.0029, 0.837, 0.0139], ["C", 0.0012, 0.3349, 0.0126], ["Si", 0.1664, 0.6661, 0.0547], ["Si", 0.3327, 0.0004, 0.0555], ["Si", 0.1675, 0.1681, 0.0552], ["Si", 0.3332, 0.5001, 0.0549], ["Si", 0.5001, 0.8332, 0.0556], ["Si", 0.4995, 0.3338, 0.0558], ["Si", 0.6667, 0.6671, 0.0548], ["Si", 0.8335, 0.0001, 0.055], ["Si", 0.667, 0.1676, 0.0556], ["Si", 0.8339, 0.5014, 0.0553], ["Si", 0.0005, 0.8338, 0.0554], ["Si", 0.0006, 0.3336, 0.0546], ["C", 0.1667, 0.5, 0.0692], ["C", 0.3333, 0.8333, 0.0692], ["C", 0.1667, 1.0, 0.0692], ["C", 0.3333, 0.3333, 0.0692], ["C", 0.5, 0.6667, 0.0692], ["C", 0.5, 0.1667, 0.0692], ["C", 0.6667, 0.5, 0.0692], ["C", 0.8333, 0.8333, 0.0692], ["C", 0.6667, 1.0, 0.0692], ["C", 0.8333, 0.3333, 0.0692], ["C", 0.0, 0.6667, 0.0692], ["C", 0.0, 0.1667, 0.0692], ["Si", 0.1667, 0.5, 0.1109], ["Si", 0.3333, 0.8333, 0.1109], ["Si", 0.1667, 1.0, 0.1109], ["Si", 0.3333, 0.3333, 0.1109], ["Si", 0.5, 0.6667, 0.1109], ["Si", 0.5, 0.1667, 0.1109], ["Si", 0.6667, 0.5, 0.1109], ["Si", 0.8333, 0.8333, 0.1109], ["Si", 0.6667, 1.0, 0.1109], ["Si", 0.8333, 0.3333, 0.1109], ["Si", 0.0, 0.6667, 0.1109], ["Si", 0.0, 0.1667, 0.1109], ["C", 0.1667, 0.6667, 0.1248], ["C", 0.3333, 0.0, 0.1248], ["C", 0.1667, 0.1667, 0.1248], ["C", 0.3333, 0.5, 0.1248], ["C", 0.5, 0.8333, 0.1248], ["C", 0.5, 0.3333, 0.1248], ["C", 0.6667, 0.6667, 0.1248], ["C", 0.8333, 0.0, 0.1248], ["C", 0.6667, 0.1667, 0.1248], ["C", 0.8333, 0.5, 0.1248], ["C", 0.0, 0.8333, 0.1248], ["C", 0.0, 0.3333, 0.1248], ["Si", 0.1667, 0.6667, 0.1663], ["Si", 0.3333, 0.0, 0.1663], ["Si", 0.1667, 0.1667, 0.1663], ["Si", 0.3333, 0.5, 0.1663], ["Si", 0.5, 0.8333, 0.1663], ["Si", 0.5, 0.3333, 0.1663], ["Si", 0.6667, 0.6667, 0.1663], ["Si", 0.8333, 0.0, 0.1663], ["Si", 0.6667, 0.1667, 0.1663], ["Si", 0.8333, 0.5, 0.1663], ["Si", 0.0, 0.8333, 0.1663], ["Si", 0.0, 0.3333, 0.1663], ["C", 1.0, 0.5, 0.1801], ["C", 0.1667, 0.8333, 0.1801], ["C", 0.0, 0.0, 0.1801], ["C", 0.1667, 0.3333, 0.1801], ["C", 0.3333, 0.6667, 0.1801], ["C", 0.3333, 0.1667, 0.1801], ["C", 0.5, 0.5, 0.1801], ["C", 0.6667, 0.8333, 0.1801], ["C", 0.5, 1.0, 0.1801], ["C", 0.6667, 0.3333, 0.1801], ["C", 0.8333, 0.6667, 0.1801], ["C", 0.8333, 0.1667, 0.1801], ["Si", 1.0, 0.5, 0.2218], ["Si", 0.1667, 0.8333, 0.2218], ["Si", 0.0, 0.0, 0.2218], ["Si", 0.1667, 0.3333, 0.2218], ["Si", 0.3333, 0.6667, 0.2218], ["Si", 0.3333, 0.1667, 0.2218], ["Si", 0.5, 0.5, 0.2218], ["Si", 0.6667, 0.8333, 0.2218], ["Si", 0.5, 1.0, 0.2218], ["Si", 0.6667, 0.3333, 0.2218], ["Si", 0.8333, 0.6667, 0.2218], ["Si", 0.8333, 0.1667, 0.2218], ["C", 0.1667, 0.6667, 0.2356], ["C", 0.3333, 0.0, 0.2356], ["C", 0.1667, 0.1667, 0.2356], ["C", 0.3333, 0.5, 0.2356], ["C", 0.5, 0.8333, 0.2356], ["C", 0.5, 0.3333, 0.2356], ["C", 0.6667, 0.6667, 0.2356], ["C", 0.8333, 0.0, 0.2356], ["C", 0.6667, 0.1667, 0.2356], ["C", 0.8333, 0.5, 0.2356], ["C", 0.0, 0.8333, 0.2356], ["C", 0.0, 0.3333, 0.2356], ["H", 0.1667, 0.6667, 0.2592], ["H", 0.3333, 0.0, 0.2592], ["H", 0.1667, 0.1667, 0.2592], ["H", 0.3333, 0.5, 0.2592], ["H", 0.5, 0.8333, 0.2592], ["H", 0.5, 0.3333, 0.2592], ["H", 0.6667, 0.6667, 0.2592], ["H", 0.8333, 0.0, 0.2592], ["H", 0.6667, 0.1667, 0.2592], ["H", 0.8333, 0.5, 0.2592], ["H", 0.0, 0.8333, 0.2592], ["H", 0.0, 0.3333, 0.2592], ["N", 0.1704, 0.8211, 0.6388], ["Hf", 0.139, 0.5004, 0.7221], ["O", 0.359, 0.305, 0.916], ["O", 0.3971, 0.5791, 0.9085], ["O", 0.0638, 0.0435, 0.8502], ["O", 0.6297, 0.5048, 0.9132], ["O", 0.3485, 0.1859, 0.9634], ["O", 0.675, 0.3426, 0.6393], ["O", 0.5044, 0.3594, 0.6889], ["O", 0.5926, 0.2375, 0.9172], ["O", 0.6693, 0.1436, 0.6873], ["O", 0.3162, 0.0333, 0.8773], ["O", 0.8629, 0.4054, 0.7953], ["Al", 0.5087, 0.8598, 0.9486], ["O", 0.8841, 0.5168, 0.8591], ["Hf", 0.1512, 0.2313, 0.7572], ["O", 0.9576, 0.5283, 0.7357], ["O", 0.6491, 0.3991, 0.7472], ["Al", 0.021, 0.9129, 0.8195], ["O", 0.1877, 0.5442, 0.8098], ["O", 0.892, 0.3177, 0.9028], ["Hf", 0.8059, 0.3125, 0.9408], ["O", 0.6616, 0.7421, 0.873], ["O", 0.3143, 0.153, 0.6394], ["Hf", 0.5691, 0.2356, 0.7158], ["Hf", 0.7389, 0.9167, 0.7802], ["Al", 0.816, 0.403, 0.7571], ["O", 0.5375, 0.206, 0.8096], ["O", 0.8773, 0.7534, 0.6917], ["O", 0.4945, 0.9949, 0.9663], ["O", 0.6434, 0.9254, 0.7408], ["Al", 0.8694, 0.3415, 0.867], ["Al", 0.5734, 0.0538, 0.8199], ["O", 0.2149, 0.342, 0.7172], ["Al", 0.6552, 0.4735, 0.6615], ["O", 0.1432, 0.0745, 0.7289], ["O", 0.1135, 0.6343, 0.6908], ["Hf", 0.8049, 0.1132, 0.7189], ["O", 0.8248, 0.8386, 0.8164], ["Al", 0.1893, 0.9846, 0.6539], ["N", 0.5004, 0.9054, 0.9103], ["Hf", 0.6942, 0.3979, 0.825], ["O", 0.1149, 0.0453, 0.9149], ["Al", 0.1299, 0.9765, 0.8808], ["O", 0.2335, 0.349, 0.8602], ["O", 0.4944, 0.9799, 0.6386], ["Hf", 0.7649, 0.6284, 0.8846], ["Al", 0.1977, 0.1855, 0.9425], ["O", 0.0688, 0.3757, 0.7601], ["Hf", 0.486, 0.7307, 0.7234], ["O", 0.7263, 0.0685, 0.8033], ["Hf", 0.4308, 0.443, 0.8829], ["O", 0.3608, 0.6746, 0.9628], ["O", 0.6512, 0.8408, 0.9631], ["Hf", 0.2937, 0.7759, 0.667], ["O", 0.0693, 0.8105, 0.7283], ["O", 0.6874, 0.2306, 0.8539], ["N", 0.5397, 0.7443, 0.7941], ["O", 0.7944, 0.4744, 0.6869], ["Al", 0.5175, 0.3386, 0.9401], ["O", 0.9646, 0.4784, 0.9626], ["O", 0.3659, 0.305, 0.771], ["O", 0.0059, 0.9702, 0.6421], ["Hf", 0.9341, 0.899, 0.7263], ["Al", 0.0231, 0.3767, 0.7987], ["O", 0.827, 0.963, 0.6917], ["Al", 0.6348, 0.9877, 0.6608], ["O", 0.9919, 0.4801, 0.6381], ["O", 0.1492, 0.0198, 0.7911], ["O", 0.8035, 0.1514, 0.6403], ["O", 0.5171, 0.9402, 0.8522], ["Al", 0.216, 0.508, 0.8474], ["O", 0.4157, 0.5956, 0.8471], ["O", 0.0717, 0.7973, 0.8351], ["Hf", 0.3455, 0.7286, 0.789], ["O", 0.5056, 0.4915, 0.6423], ["Al", 0.0631, 0.6885, 0.8643], ["O", 0.2089, 0.6477, 0.8679], ["O", 0.2746, 0.9692, 0.6857], ["O", 0.1666, 0.8378, 0.9632], ["O", 0.4028, 0.9386, 0.7976], ["Hf", 0.6194, 0.6639, 0.8257], ["Al", 0.835, 0.8385, 0.6617], ["Hf", 0.4702, 0.7666, 0.8788], ["O", 0.6879, 0.8542, 0.6413], ["O", 0.9249, 0.0809, 0.7497], ["Al", 0.9597, 0.6433, 0.7058], ["O", 0.1925, 0.3393, 0.6428], ["Al", 0.233, 0.9741, 0.7222], ["O", 0.0795, 0.2375, 0.8025], ["Hf", 0.0201, 0.8466, 0.9401], ["O", 0.0347, 0.0184, 0.9647], ["O", 0.5285, 0.5804, 0.7359], ["Hf", 0.3305, 0.4018, 0.677], ["Hf", 0.8537, 0.3409, 0.6656], ["O", 0.7357, 0.2297, 0.741], ["O", 0.9581, 0.3091, 0.6987], ["N", 0.1881, 0.3407, 0.9591], ["Hf", 0.3602, 0.1026, 0.7826], ["O", 0.4912, 0.4868, 0.9629], ["N", 0.3046, 0.6804, 0.7465], ["Hf", 0.5098, 0.0765, 0.8879], ["O", 0.7955, 0.6584, 0.6407], ["O", 0.504, 0.8567, 0.6864], ["Al", 0.5404, 0.4673, 0.7617], ["O", 0.8185, 0.1679, 0.9639], ["O", 0.6322, 0.5177, 0.797], ["Al", 0.3462, 0.5099, 0.9462], ["O", 0.8532, 0.6992, 0.9629], ["N", 0.9983, 0.7733, 0.8939], ["O", 0.0039, 0.3382, 0.8436], ["N", 0.611, 0.4862, 0.8537], ["O", 0.3282, 0.6642, 0.6373], ["N", 0.4071, 0.0847, 0.7403], ["Al", 0.085, 0.2138, 0.8406], ["O", 0.6591, 0.3516, 0.9656], ["O", 0.816, 0.798, 0.7586], ["O", 0.3324, 0.5794, 0.6915]]}, "definitions": "The barrier for holes is the channel's valence edge less the insulator's, and that for electrons is the insulator's conduction edge less the channel's. By our own rule, the glass's valence edge passes over one filled level for every 20 anions, which in oxides usually puts it 0.2 to 0.7 eV under the highest, and with nitrogen can put it further. Its conduction edge passes over up to as many empty levels that are spread over fewer than ten atoms.", "run_times": ["r²SCAN and HSE06 on the channel's crystal (8 atoms): 8 s on 16 vCPUs (Intel Xeon).", "melt, quench and vibrations of the glass with PET-MAD, 6 runs (112 atoms): 1,191 to 1,265 s each on 4 vCPUs (Intel Xeon).", "r²SCAN relaxation of the glass in the DFT code, 6 runs (112 atoms): 150 to 450 s each on 16 vCPUs (AMD EPYC).", "levels of the glass in the DFT code, once with HSE06 and twice with dielectric-dependent PBE0, 6 runs (112 atoms): 351 to 1,227 s each on 16 vCPUs (AMD EPYC, Intel Xeon).", "melt and quench of the insulator on the channel with PET-MAD, 10 runs (286 atoms): 765 to 1,638 s each on 16 vCPUs (AMD EPYC, Intel Xeon).", "r²SCAN relaxation of the stack in the DFT code, 10 runs (382 atoms): 304 to 723 s each on 16 vCPUs (Intel Xeon)."]}